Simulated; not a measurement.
{"formula": "SrCaPCl", "space_group": "P3m1", "property": "electric field gradients and quadrupole couplings", "method": {"name": "r²SCAN+rVV10", "program": "dft", "known_error": "In our tests on 74 crystals, 83 quadrupole couplings of various elements lay typically 10% from the measured ones, and within 25% four times in five, though small ones can be far off."}, "notes": ["The gradients are for atoms at rest. Vzz is the tensor's principal value of largest size. A coupling is the size of eQVzz/h, for the isotope's tabulated quadrupole moment Q (Stone, IAEA, INDC(NDS)-0833, 2021).", "The remaining notes are on the crystal's structure and ground state.", "The gap in r²SCAN+rVV10 is typically 20 to 30% too narrow, by our tests."], "values": {"sites": {"Sr": {"Vzz_1e21_V_per_m2": 1.79, "asymmetry": 0.0, "isotope": "87Sr", "quadrupole_coupling_size_MHz": 13.2, "highest_NQR_line_MHz": 2.2}, "Ca": {"Vzz_1e21_V_per_m2": 0.96, "asymmetry": 0.0, "isotope": "43Ca", "quadrupole_coupling_size_MHz": 0.943, "highest_NQR_line_MHz": 0.202}, "P": {"Vzz_1e21_V_per_m2": 1.9, "asymmetry": 0.0}, "Cl": {"Vzz_1e21_V_per_m2": 0.72, "asymmetry": 0.0, "Vzz_axis": "along c (towards a neighbouring Ca)", "isotope": "35Cl", "quadrupole_coupling_size_MHz": 1.43, "highest_NQR_line_MHz": 0.714}}}, "structure": {"cell": {"a": 4.386, "c": 7.389}, "sites": [["Sr", "1a", 0, 0, 0], ["Ca", "1b", "1/3", "2/3", 0.3949], ["P", "1c", "2/3", "1/3", 0.229], ["Cl", "1b", "1/3", "2/3", 0.7675]], "relaxed_in": "r²SCAN+rVV10", "starting_structure": "a calculated one from the Alexandria database"}, "ground_state": {"method": "r²SCAN+rVV10", "program": "dft", "energy_above_hull_meV_per_atom": 49, "magnetic_order": "none"}, "notes_on_the_results": {"notes": ["By Löwdin's projections, Cl's p orbital along the axis of Vzz holds 1.82 electrons, and the two across it 1.85 each on average. These counts move charge from anions to cations, so they compare only between sites with like neighbours, and to about 0.03 electron. In our tests an imbalance of under 0.2 electron followed the gradient poorly."]}, "run_times": {"this_property": ["r²SCAN+rVV10 single point with electric field gradients (4 atoms, 375 k-points): 12 s on 4 vCPUs (Intel Xeon).", "r²SCAN+rVV10 single point (4 atoms, 375 k-points): 15 s on 4 vCPUs (Intel Xeon).", "Together these used 1.8 vCPU-minutes."]}}